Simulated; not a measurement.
{"formula": "NiRu3Sb12", "space_group": "R-3", "property": "relaxed structure and formation energy", "method": {"name": "r²SCAN+rVV10", "program": "dft"}, "notes": ["A learned potential took the relaxation's first steps, and DFT finished it. No distortion of lower symmetry was looked for, except any that an order of spins or orbitals brings, so the crystal may be unstable against one.", "The values with spin–orbit coupling rest on a further run, with no atom moved. All the others leave it out.", "The hull is built from a list of measured and predicted phases of these elements, in the same method. Most of those were relaxed by a learned potential and then loosely by DFT, which in a few left the potential's cell as it was.", "In our tests the cohesive energies of 22 transition metals missed by 0.4 eV per atom on average, and a compound carries its elements' errors in proportion.", "The states at the Fermi level are averaged over about 0.1 eV.", "A label such as Sb1 counts that element's sites, in the structure's order.", "The formation energy is relative to ferromagnetic fcc Ni, hcp Ru and rhombohedral Sb.", "Our list of phases has no other structure of this formula, so none was compared."], "structure": {"cell": {"a": 13.046, "c": 8.026}, "sites": [["Ni", "3a", 0, 0, 0], ["Ru", "9e", 0.5, 0, 0], ["Sb", "18f", 0.0093, 0.1728, 0.8316], ["Sb", "18f", 0.0552, 0.6055, 0.289]], "relaxed_in": "r²SCAN+rVV10", "before_relaxation": {"source": "a calculated one, made by putting other elements into a structure from the Materials Project or the Crystallography Open Database and relaxing it with the learned potential PET-OMat", "space_group": "R-3", "cell": {"a": 13.148, "c": 8.129}, "sites": [["Ni", "3a", 0, 0, 0], ["Ru", "9e", 0.5, 0, 0], ["Sb", "18f", 0.0086, 0.1727, 0.8318], ["Sb", "18f", 0.0562, 0.6061, 0.2867]]}}, "values": {"formation_energy_eV_per_atom": -0.179, "energy_above_hull_meV_per_atom": 37, "cohesive_energy_eV_per_atom": 3.84, "band_gap_eV": 0.0, "states_at_fermi_level_per_eV_per_atom": 0.64, "unenhanced_sommerfeld_coefficient_mJ_per_K2_per_mol_of_atoms": 1.51, "density_g_per_cm3": 7.68, "volume_Å3_per_atom": 24.65, "magnetic_order": "none", "formation_energy_with_spin_orbit_eV_per_atom": -0.178, "band_gap_with_spin_orbit_eV": 0.0, "states_at_fermi_level_with_spin_orbit_per_eV_per_atom": 0.59, "dimensions_of_bonding": 3, "is_polar": false, "nearest_neighbours_Å": {"Ni–Sb": 2.58, "Ru–Sb": 2.6}, "neighbours": {"Ni": "6 Sb at 2.58 Å [octahedron, angles 85 to 95°]", "Ru": "6 Sb (2 at 2.60, 2 at 2.61 and 2 at 2.62 Å) [octahedron, angles 84 to 96°]", "Sb1": "1 Ni at 2.58 Å, 1 Ru at 2.62 Å and 2 Sb at 2.89 and 2.98 Å", "Sb2": "2 Ru at 2.60 and 2.61 Å (125° apart) and 2 Sb at 2.89 and 2.98 Å"}, "lowest_mixture_of_other_formulas": [{"formula": "NiRuSb6", "space_group": "C2/m", "share_of_atoms": 0.5, "formation_energy_eV_per_atom": -0.21, "structure_is_from": "the Materials Project"}, {"formula": "RuSb2", "space_group": "Pnnm", "share_of_atoms": 0.375, "formation_energy_eV_per_atom": -0.296, "structure_is_from": "the Materials Project"}, {"formula": "Sb", "share_of_atoms": 0.125}], "energy_above_that_mixture_meV_per_atom": 37}, "notes_on_the_results": {"notes": ["The relaxed crystal is itself among the listed phases, one built by analogy with a form of Co₃NiSb₁₂.", "No lower state came from starting with parallel or opposed spins."], "on_the_method": {"known_error": "On compounds with a large volume per atom in our tests, it missed measured formation enthalpies by 0.06 eV per atom and volumes by 1.7% on average. Its competing phases and elements may have used any of our builds. Put on one zero, their energies agreed within 0.13 meV per atom in nine of ten, but about one magnetic run in fifty ended in another state."}}, "run_times": {"relaxation_and_ground_state": ["The learned potential PET-OMat, first guess at the structure, which DFT may not use (16 atoms): 13 s on 4 vCPUs (AMD EPYC).", "r²SCAN+rVV10 single point (16 atoms, 3×3×3 k-mesh, spin-polarised): 35 s on 4 vCPUs (Intel Xeon).", "r²SCAN+rVV10 single point, 11 runs: from 6 s (16 atoms, 128 k-points, light settings) to 1.8 min (32 atoms, 64 k-points, spin-polarised, light settings) on 16 vCPUs, summing to 6.3 min.", "r²SCAN+rVV10 relaxation (16 atoms, 5×5×5 k-mesh, 6 steps): 22 s on 16 vCPUs (Intel Xeon).", "r²SCAN+rVV10 single point with band energies (16 atoms, 5×5×5 k-mesh, bands at 107 k-points): 77 s on 16 vCPUs (Intel Xeon).", "r²SCAN+rVV10 single point with density of states (16 atoms, 4×4×4 k-mesh, 8×8×8 k-mesh for the density of states): 17 s on 16 vCPUs (Intel Xeon).", "r²SCAN+rVV10+SOC single point with density of states (16 atoms, 4×4×4 k-mesh, 8×8×8 k-mesh for the density of states): 47 s on 16 vCPUs (AMD EPYC).", "Together these used 2.5 vCPU-hours."]}}